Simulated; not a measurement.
{"film": "amorphous In–Ga–Zn oxide (In:Ga:Zn = 2:3:1)", "defect": "one H in an oxygen vacancy", "method": "Plane-wave PAW DFT in VASP 6.6.1, with the potentials In_d, Ga_d_GW, Zn, O and H, at 450 eV, in a periodic amorphous cell of about 72 metal atoms, made self-consistent at the one k-point (¼, ¼, ¼). Each run begins with a rough one in PBEsol, which in a charged cell gives a BRMIX warning, as it starts from neutral atoms. Every run is a single point at a structure that r²SCAN relaxed in our DFT code, in a cell that a learned potential had quenched. A defect's structure is a minimum from a search about one site. It needn't be the lowest there, nor its charge the stable one. The cell has one defect for about 100 O, and a uniform background cancels any charge. Its O are matched to the perfect film's by the least movement, which also names any vacant site, and a distance from the defect is from the nearest of that site and its H. r²SCAN and LAK are meta-GGAs, and HSE06 is a screened hybrid. A shift is a core electron's binding energy, as XPS sees it, less its element's mean in the perfect cell. An initial-state shift has no hole, and is that of the depth of r²SCAN's 1s level, for the metals too. A shift with the hole comes from the cost in total energy of taking an electron from one atom's O 1s, In 3d, Ga 2p or Zn 2p shell and out of the cell, while the valence electrons relax, without spin, and the atoms and the other core electrons are held. That cost less the 1s level's depth is set against its mean over eight O, or two atoms of that metal, drawn at random from the perfect cell, and the difference is added to the initial-state shift. A defect's cell is aligned with the perfect one on the levels of the half of the atoms that lie furthest from the defect. The atoms described are any hydroxyl's O, the nearest metal to any H on metal and, where electrons are trapped, the nearby metal or pair of metals whose spheres gain most s electrons in r²SCAN. Beside an H, those must also match the metals that hold the electrons in our DFT code. If that leaves no O or no metal, the most changed one is added, which is that within 4 Å whose 1s level the defect moves most, up or down. In, Ga and Zn count as bonded to O within 2.65, 2.35 and 2.5 Å, and to H within 2.45, 2.2 and 2.25, and H to O within 1.3.", "film's_making": "The film is modelled by 8 cubic, periodic and stoichiometric cells of 174 atoms, with no surface and no hydrogen of their own. A learned potential cooled each from a melt, at 10 K/ps from 1,900 to 700 K, at no pressure. r²SCAN relaxed the cells to zero pressure, though a cube keeps a shear stress of about 1 GPa, and aged them: it put a vacancy (neutral, and +2) or a proton at each O, or a hydride beside each metal atom, relaxed, undid that and relaxed again, and kept any form that was over 0.04 eV lower with no O–O or metal–metal bond. A wider search can still find lower ones. A sputtered or ALD film isn't made so, and its structure may differ.", "known_errors": "An initial-state shift can have the wrong sign beside a defect: in our first 450 or so defects, r²SCAN's hole added 0.4 to 1.0 eV at a hydroxyl, and took 0.3 to 1.0 eV from a metal with trapped electrons, 0.2 ± 0.1 from a hydride's metal and 0.1 ± 0.2 from an O beside a vacancy. Beside a charged defect that was alone, with no free carriers, the shifts would be roughly 0.2 eV higher for each positive charge and lower for each negative one, which can be 100% of them, and that isn't added. The few drawn atoms leave the zero of the shifts with a hole unsure by about 0.04 eV, or 8% of a shift of 0.5 eV. In five defects' cells, a cutoff of 600 eV or four k-points moved r²SCAN's shifts by at most 0.01 eV, or 2% of their mean size. Between gases, such shifts were within about 5% of those of PySCF with all electrons, though each metal had only two or three gases. No larger cell was tried, and no second code has repeated a film.", "lab_check": "Against hydroxyls' measured O 1s shifts in eight crystalline hydroxides and oxyhydroxides, r²SCAN's were 14% (0.16 eV) off on average, mostly too small, which passes our bar of 25%. LAK's and HSE06's were 12% off. In amorphous InGaZnO₄, ZnGa₂O₄ and ZnAl₂O₄, seven separations of O 1s from a metal's line, less the same in that metal's own oxide, were 92% (0.23 eV) off in r²SCAN, which misses that bar, though the sources themselves scatter by 0.1 to 0.3 eV. The shifts of metal–metal bonds in GaSe and InSe had the right sign and were 33% too small, but are too few for a test. No shift at a vacancy or a hydride was checked.", "series": "XPS shifts: single H atoms in oxygen vacancies in amorphous In–Ga–Zn oxide (In:Ga:Zn = 2:3:1)", "cell": {"name": "cell 2, site 117", "atoms_with_no_defect": "In24 Ga36 Zn12 O102", "side_Å": 12.98, "film's_density_g/cm³": 5.81}, "charge": "−1", "hydrogen_is": "H on metal", "metals_about_the_vacant_site_in_the_perfect_film": "InGa2", "atoms_within_4_Å_of_the_defect_or_described_below,_by_their_numbers_in_this_cell,_xyz_in_Å": "the vacant site: -0.54 0.85 -0.31; H 173: 0.00 0.00 0.00; Ga 29: -0.49 -0.72 -1.27; Ga 45: -1.52 1.09 1.19; In 7: -1.91 2.14 -1.25; O 123: -1.78 0.20 -2.29; O 135: 2.38 -0.21 0.69; O 129: 0.13 1.16 2.34; O 114: 1.05 -1.12 -2.19; O 96: -1.32 -2.25 -0.73; O 107: -2.24 -0.69 1.53; Ga 55: 2.41 -1.11 -0.93; O 92: 0.50 -1.65 2.25; Ga 41: 1.57 -0.15 2.38; O 102: 1.39 1.87 -2.22; O 79: -0.75 3.86 -1.12; O 85: -3.66 1.19 -0.42; In 13: -1.16 -2.66 1.30; Zn 60: -3.80 0.00 -1.91; O 104: -2.46 1.70 2.91; Ga 46: 1.08 2.84 2.58; In 20: 1.17 3.95 -1.93; O 154: 0.60 -3.84 0.41", "about_this_form": ["A wider search in r²SCAN has since found a lower form at this site and charge.", "In r²SCAN this form's highest filled level lies over the conduction edge or within 0.3 eV of it, so in a larger cell the band may take its electrons.", "Its H is bonded as at charge +1, and metals nearby trap the two further electrons. Except in Ga-rich films with no In, such forms nearly always lie over their site's form at +1 in HSE06, even with the Fermi level at the conduction edge."], "atoms": [{"line": "O 1s of atom 85", "is": "the most changed O within 4 Å", "neighbours_(and_how_many_O_each_metal_has)": "Ga at 1.79 Å (4 O), Zn at 1.91 Å (4 O), In at 2.16 Å (4 O)", "from_the_defect_Å": 3.14, "in_the_perfect_film": "Ga at 1.84 Å (4 O), Ga at 2.10 Å (5 O), Zn at 2.11 Å (4 O), In at 2.25 Å (6 O)", "moved_from_there_Å": 0.64, "initial-state_shift_in_r²SCAN_eV": -0.52, "of_which_the_change_from_the_perfect_film_eV": -0.91, "shift_with_the_hole_eV": {"r²SCAN": -0.6, "LAK": -0.65, "HSE06": -0.66}}, {"line": "Ga 2p of atom 29", "is": "the nearest metal to an H on metal", "neighbours": "O at 1.82, 1.83 and 1.88 Å; H at 1.54 Å; nearest metal Ga at 2.95 Å", "from_the_defect_Å": 1.54, "in_the_perfect_film": "O at 1.81, 1.82, 1.84 and 1.90 Å; nearest metal In at 2.97 Å", "moved_from_there_Å": 0.18, "initial-state_shift_in_r²SCAN_eV": -0.24, "of_which_the_change_from_the_perfect_film_eV": -0.15, "shift_with_the_hole_eV": {"r²SCAN": -0.37, "LAK": -0.45, "HSE06": -0.45}}, {"line": "Ga 2p of atom 45", "is": "a metal with a share of the trapped electrons", "neighbours": "O at 1.94, 2.01 and 2.05 Å; nearest metal In at 2.68 Å", "from_the_defect_Å": 1.8, "in_the_perfect_film": "O at 1.84, 1.86, 1.99, 2.05 and 2.10 Å; nearest metal In at 3.05 Å", "moved_from_there_Å": 0.25, "s_electrons_gained_in_r²SCAN": 0.2, "initial-state_shift_in_r²SCAN_eV": 0.1, "of_which_the_change_from_the_perfect_film_eV": -0.32, "shift_with_the_hole_eV": {"r²SCAN": -0.49, "LAK": -0.53, "HSE06": -0.57}}, {"line": "In 3d of atom 7", "is": "a metal with a share of the trapped electrons", "neighbours": "O at 2.07, 2.14, 2.16 and 2.21 Å; nearest metal Ga at 2.68 Å", "from_the_defect_Å": 2.1, "in_the_perfect_film": "O at 2.05, 2.12, 2.15, 2.21, 2.25 and 2.27 Å; nearest metal Zn at 2.94 Å", "moved_from_there_Å": 0.53, "s_electrons_gained_in_r²SCAN": 0.09, "initial-state_shift_in_r²SCAN_eV": -0.11, "of_which_the_change_from_the_perfect_film_eV": 0.2, "shift_with_the_hole_eV": {"r²SCAN": -0.58, "LAK": -0.64, "HSE06": -0.62}}], "other_atoms_within_4_Å": {"columns": "the atom (and its neighbours), its distance from the defect in Å, its initial-state shift in r²SCAN, and the change in that from the perfect film, in eV", "rows": ["O 123 (InGaZn2) 2.43 0.35 0.15", "O 135 (Ga2Zn) 2.48 -0.32 0.04", "O 129 (InGa3) 2.61 0.60 0.13", "O 114 (Ga2Zn) 2.67 -0.13 -0.21", "O 96 (InGa2) 2.71 -0.46 -0.21", "O 107 (In2GaZn) 2.80 -0.17 -0.12", "Ga 55 (4 O) 2.81 -0.16 0.04", "O 92 (InGa2) 2.83 -0.48 0.01", "Ga 41 (5 O) 2.85 0.06 0.08", "O 102 (InGaZn) 2.90 -0.24 0.00", "O 79 (In2Ga) 3.12 -0.21 -0.05", "In 13 (6 O) 3.18 -0.45 0.01", "Zn 60 (4 O) 3.73 -0.02 -0.30", "O 104 (In2Ga2) 3.84 0.43 -0.21", "Ga 46 (4 O) 3.86 0.51 0.02", "In 20 (5 O) 3.90 0.10 -0.08", "O 154 (InGa2) 3.91 -0.50 -0.02"]}, "initial-state_shifts_in_r²SCAN_of_the_cell's_101_O": {"mean_change_from_the_perfect_film_of_the_12_within_4_Å_eV": -0.12, "greatest_eV": {"here": 1.03, "at_the_same_sites_in_the_perfect_film": 1.0}, "number_over_+0.8_eV": {"here": 1, "at_the_same_sites_in_the_perfect_film": 1}}, "rough_addition_to_the_shifts_beside_the_defect_if_it_were_alone,_with_no_background_or_free_carriers,_as_a_point_charge_in_the_film's_calculated_static_permittivity_eV": -0.2, "mean_seconds_for_one_hole_on_16_vCPUs,_with_the_last_two_starting_from_r²SCAN's_orbitals": {"the start in PBEsol": 307, "r²SCAN": 491, "LAK": 652, "HSE06": 3245}, "run_times": ["r²SCAN ground state, with core levels and field gradients, in VASP, 2 runs (174 atoms): 697 to 1,050 s each on 16 vCPUs (AMD EPYC).", "single points with a core hole in r²SCAN, then LAK, then HSE06, in VASP, 4 runs (174 atoms): 3,894 to 5,746 s each on 16 vCPUs (AMD EPYC).", "LAK ground state, with core levels and field gradients, in VASP (174 atoms): 1,193 s on 16 vCPUs (AMD EPYC).", "HSE06 ground state, with core levels and field gradients, in VASP (174 atoms): 4,696 s on 16 vCPUs (AMD EPYC)."]}